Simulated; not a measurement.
{"formula": "Nd2Co12P7", "space_group": "P-6", "property": "relaxed structure and formation energy", "method": {"name": "r²SCAN", "program": "our DFT code", "known_error": "On magnetic metals in our tests, it missed measured formation enthalpies by 0.08 eV per atom and volumes by 2% on average. Its competing phases and elements may have used any of our builds. Put on one zero, their energies agreed within 0.13 meV per atom in nine of ten, but about one magnetic run in fifty ended in another state."}, "notes": ["The hull is built from a list of measured and predicted phases of these elements, in the same method. Most of those were relaxed by a learned potential and then loosely by DFT, which in a few left the potential's cell as it was.", "The states at the Fermi level are averaged over about 0.1 eV.", "A label such as Nd1 counts that element's sites, in the structure's order.", "The formation energy is relative to double hcp Nd, ferromagnetic fcc Co (lower in r²SCAN than its usual form) and black P (measured enthalpies usually start from red P or else from white P, which lies higher).", "Our list of phases has no other structure of this formula, so none was compared.", "Nd is calculated as trivalent, with its 4f electrons held in the core, so their moment and levels are left out. Its PAW file is pslibrary's, regenerated with an added f projector that was set by agreement with VASP.", "Holding 4f in the core leaves false steps in formation energy from one lanthanide to the next. The energy above the hull mostly cancels these steps. r²SCAN puts the magnetic metals Cr, Fe and Co too low in energy beside many of their compounds, so one that has been made can seem unstable, most of all where that element is among its competing phases. In our tests, the formation energies of CoSb, Co₂P, Zr₂Co, HfCo₂, FeGe, FeSi and Cr₃Si lay about 0.1 to 0.2 eV per atom above measured ones, but those of Pt's alloys with Cr or Fe (CrPt₃, FePt, FePt₃ and Fe₃Pt) lay about as far below. A frozen 4f shell overstates the lanthanides' contraction.", "r²SCAN can give a metal moments that are too large, or that the real one lacks, and can choose the wrong order."], "values": {"formation_energy_eV_per_atom": -0.676, "energy_above_hull_meV_per_atom": 0, "band_gap_eV": 0.0, "states_at_fermi_level_per_eV_per_atom": 0.38, "unenhanced_sommerfeld_coefficient_mJ_per_K2_per_mol_of_atoms": 0.89, "density_g_per_cm3": 7.83, "volume_Å3_per_atom": 12.25, "magnetic_order_without_4f_moments": "ferromagnetic", "kind_of_order_is_decided_in_this_method": true, "net_moment_without_4f_moments_μB_per_formula_unit": 9.36, "dimensions_of_bonding": 3, "is_polar": false, "nearest_neighbours_Å": {"Co–P": 2.11, "Nd–P": 2.87}, "neighbours": {"Nd1": "6 P at 2.90 Å, 12 Co (6 at 3.01, 3 at 3.08 and 3 at 3.19 Å) and 2 Nd at 3.69 Å [NdP₆ trigonal prism; 3 more P at 3.64 Å]", "Nd2": "6 P at 2.87 Å, 9 Co (6 at 2.97 and 3 at 3.08 Å) and 2 Nd at 3.69 Å [NdP₆ trigonal prism; 3 more P at 3.69 Å]", "Co1 and Co3": "4 P at 2.23 to 2.34 Å, 5 Co at 2.43 to 2.81 Å and 3 Nd at 2.97 to 3.19 Å [CoP₄ tetrahedron, angles 107 to 114°]", "Co2": "4 P (1 at 2.11, 1 at 2.17 and 2 at 2.31 Å), 7 Co at 2.43 to 2.66 Å and 1 Nd at 3.08 Å [CoP₄ tetrahedron, angles 101 to 113°]", "Co4": "5 P (1 at 2.26, 2 at 2.45 and 2 at 2.61 Å) and 9 Co at 2.62 to 2.81 Å", "P1": "9 Co (3 at 2.11 and 6 at 2.45 Å)", "P2": "7 Co (5 at 2.17 to 2.28 and 2 at 2.61 Å) and 2 Nd at 2.87 Å", "P3": "7 Co at 2.26 to 2.34 Å and 2 Nd at 2.90 Å"}, "lowest_mixture_of_other_formulas": [{"formula": "NdCo5P3", "space_group": "Pnma", "share_of_atoms": 0.857, "formation_energy_eV_per_atom": -0.71, "structure_is_from": "the Materials Project"}, {"formula": "Co2P", "space_group": "Fm-3m", "share_of_atoms": 0.143, "formation_energy_eV_per_atom": -0.455, "structure_is_by_analogy": true}], "energy_above_that_mixture_meV_per_atom": -2}, "structure": {"cell": {"a": 8.977, "c": 3.686}, "sites": [["Nd", "1a", 0, 0, 0], ["Nd", "1d", "1/3", "2/3", 0.5], ["Co", "3j", 0.0917, 0.3919, 0], ["Co", "3j", 0.3954, 0.2137, 0], ["Co", "3k", 0.0482, 0.762, 0.5], ["Co", "3k", 0.551, 0.1255, 0.5], ["P", "1e", "2/3", "1/3", 0], ["P", "3j", 0.0742, 0.6366, 0], ["P", "3k", 0.2683, 0.0416, 0.5]], "relaxed_in": "r²SCAN", "before_relaxation": {"source": "a calculated one from the Materials Project", "space_group": "P-6", "cell": {"a": 8.978, "c": 3.686}, "sites": [["Nd", "1a", 0, 0, 0], ["Nd", "1d", "1/3", "2/3", 0.5], ["Co", "3j", 0.0919, 0.3918, 0], ["Co", "3j", 0.3951, 0.2133, 0], ["Co", "3k", 0.0481, 0.7621, 0.5], ["Co", "3k", 0.5508, 0.125, 0.5], ["P", "1e", "2/3", "1/3", 0], ["P", "3j", 0.074, 0.6365, 0], ["P", "3k", 0.2684, 0.0416, 0.5]]}}, "notes_on_the_results": {"notes": ["DFT reaches this structure both by itself and after a learned potential has taken the relaxation's first steps. No distortion of lower symmetry was looked for, except any that an order of spins or orbitals brings, so the crystal may be unstable against one.", "Through its 6 P, each Nd shares faces with 2 Nd, edges with 12 Co, and corners with 18 Co. Through their 4 P, Co1 and Co3 each share edges with 3 Nd and 5 Co, and corners with 2 Nd and 14 Co (Co–P–Co 107 to 147°). Through its 4 P, Co2 shares edges with 1 Nd and 7 Co, and corners with 4 Nd and 12 Co (Co–P–Co 106 to 147°). Through its 5 P, Co4 shares edges with 1 Nd and 11 Co, and corners with 4 Nd and 12 Co (Co–P–Co 109 to 141°).", "The Co₂P in the mixture lies 50 meV per atom below a measured form, which is in space group Pnma (COD 9009202)."]}, "run_times": {"relaxation_and_ground_state": ["The learned potential PET-OMat, first guess at the structure, which DFT may not use (21 atoms): 14 s on 4 vCPUs (AMD EPYC).", "Our DFT code, r²SCAN single point, 2 runs (21 atoms, spin-polarised): 25 s (54 k-points) and 29 s (63 k-points) on 4 vCPUs (AMD EPYC).", "Our DFT code, r²SCAN single point, 17 runs: from 11 s (21 atoms, 275 k-points, light settings) to 4.3 min (42 atoms, 150 k-points, spin-polarised, light settings) on 16 vCPUs (AMD EPYC), summing to 20 min.", "Our DFT code, r²SCAN relaxation, 5 runs (spin-polarised): from 19 s (21 atoms, 72 k-points, 3 steps) to 3.2 min (42 atoms, 5×5×5 k-mesh, 8 steps) on 16 vCPUs (AMD EPYC), summing to 7.5 min.", "Our DFT code, r²SCAN single point, 3 runs (21 atoms, 275 k-points, spin-polarised, light settings): 3.0 to 4.2 min each on 16 vCPUs (AMD EPYC), summing to 11 min.", "Our DFT code, r²SCAN single point (21 atoms, 275 k-points, spin-polarised, light settings): 5.5 min on 32 vCPUs (AMD EPYC).", "Our DFT code, r²SCAN single point, with its SCF unconverged (21 atoms, 275 k-points, spin-polarised, light settings): 6.7 min on 16 vCPUs (AMD EPYC).", "Our DFT code, r²SCAN single point with band energies (21 atoms, 504 k-points, bands at 132 k-points, spin-polarised): 83 s on 16 vCPUs (AMD EPYC).", "Together these used 15 vCPU-hours."]}}